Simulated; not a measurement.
{"material": "amorphous Zr₅₄La₄₆ oxide", "nominal_atomic_percent": {"La": 16.61, "O": 63.9, "Zr": 19.49}, "how_its_cells_were_made": "The learned potential PET-MAD-S 1.6 cooled 6 melts of about 97 atoms (starting temperature 3900 to 4500 K) at 87 to 270 K/ps, with its pressure corrected to DFT's, to 45% of their starting temperature, and then to 300 K in a few ps. VASP, in r²SCAN+rVV10 without spin, then relaxed each glass's atoms and volume at 0 K. Springs kept the hot anions from pairing. So fast a quench leaves more disorder than a real glass has, and the composition may really crystallise or unmix.", "cell": "Number 6 of 6. One cell's values scatter about the glass's.", "atoms_in_the_cell": {"La": 16, "O": 62, "Zr": 19}, "structure": {"method": "A learned potential's quench, last relaxed in r²SCAN+rVV10 by our DFT code.", "cubic_cell_side_angstrom": 11.238, "positions_angstrom": {"La": [[5.76, 9.33, 7.46], [5.75, 0.42, 0.05], [6.66, 10.83, 3.7], [7.41, 5.84, 0.38], [0.41, 7.37, 0.06], [5.55, 5.18, 7.84], [8.63, 7.41, 8.15], [5.91, 6.73, 4.64], [0.29, 6.99, 5.7], [4.12, 1.35, 8.02], [3.44, 1.88, 2.74], [0.55, 1.97, 6.5], [9.16, 9.76, 0.57], [0.63, 10.81, 2.59], [7.9, 0.77, 8.33], [3.25, 5.8, 2.3]], "O": [[11.18, 3.61, 8.02], [2.21, 8.22, 5.64], [8.17, 6.75, 4.5], [8.08, 0.29, 10.89], [5.19, 2.61, 1.12], [8.23, 9.7, 7.06], [5.47, 9.25, 5.07], [11.01, 8.76, 1.93], [6.47, 5.42, 2.62], [0.58, 5.28, 10.34], [2.01, 3.06, 10.12], [8.12, 2.55, 9.83], [5.79, 11.07, 9.07], [2.83, 7.48, 0.57], [0.83, 5.37, 1.82], [2.39, 3.41, 7.16], [9.66, 5.74, 6.86], [8.27, 2.97, 7.17], [6.82, 4.73, 5.79], [11.12, 11.03, 10.75], [10.52, 3.12, 2.21], [4.89, 10.84, 2.11], [6.31, 6.86, 9.75], [4.19, 5.83, 6.06], [7.97, 3.24, 4.12], [10.34, 5.79, 3.98], [1.84, 5.47, 4.47], [6.64, 7.2, 7.0], [8.67, 5.48, 9.53], [7.85, 3.69, 1.02], [3.74, 1.24, 10.49], [5.08, 8.88, 0.07], [2.77, 3.77, 1.27], [3.51, 5.27, 9.43], [1.47, 6.5, 7.74], [11.19, 9.1, 7.09], [3.78, 8.16, 3.19], [5.21, 3.11, 9.24], [7.68, 1.5, 2.26], [2.32, 10.47, 0.78], [4.83, 5.44, 0.37], [10.21, 0.34, 7.54], [9.22, 7.1, 1.11], [4.33, 4.06, 3.64], [2.67, 10.99, 3.87], [9.89, 0.53, 1.96], [10.44, 2.94, 10.65], [3.5, 10.08, 6.91], [8.01, 9.13, 2.66], [10.9, 0.51, 4.68], [4.06, 7.83, 8.5], [8.37, 0.55, 4.98], [1.32, 1.68, 1.23], [5.68, 1.84, 3.97], [10.26, 8.81, 4.58], [1.84, 2.83, 4.37], [4.82, 3.11, 6.41], [6.16, 0.83, 6.7], [10.37, 3.31, 4.97], [1.54, 0.48, 8.63], [1.44, 8.92, 9.44], [9.84, 8.82, 9.74]], "Zr": [[3.46, 9.5, 4.86], [9.34, 7.68, 3.08], [6.61, 2.53, 5.7], [0.39, 4.24, 3.59], [11.19, 10.23, 8.89], [3.73, 9.26, 1.45], [9.34, 3.79, 8.84], [2.35, 8.42, 7.74], [9.42, 1.74, 3.64], [0.74, 3.71, 0.54], [8.8, 4.89, 5.27], [3.28, 4.19, 5.4], [1.75, 0.81, 10.7], [4.04, 3.58, 10.79], [8.93, 2.06, 0.49], [1.62, 4.67, 8.67], [9.79, 10.31, 5.89], [4.42, 7.08, 10.38], [6.48, 3.38, 2.56]]}}, "density": {"method": "The volume that VASP's r²SCAN+rVV10 gave after the learned potential's quench.", "known_error": "It was 4% from the measured density (root mean square) in 45 oxide glasses and dense films.", "g_per_cm3": 5.79}, "thermal_conductivity": {"method": "Calculated by the harmonic theory of Allen and Feldman, in r²SCAN+rVV10 without spin, by our plane-wave PAW DFT code. That relaxed the cell's atoms again at its volume, to 0.003 eV/Å, and found its force constants by perturbation theory, at 500 eV and Γ. They were interpolated to 4×4×4 wavevectors, with the long-ranged forces of the Born charges. A mode's diffusivity sums its couplings to the others by the heat flux, and we gave that sum's delta function a Gaussian's standard deviation of 1 meV, which is four spacings of the lower half of the modes. The modes have Bose–Einstein statistics, and the structure is frozen at every temperature. Anharmonicity, the long free paths of sound waves, any electrons' heat and a film's interfaces are left out.", "known_error": "It usually reads low, and it failed its check on films. For about 55 bulk oxide glasses at room temperature, it gave a median 0.8 of the measured value, and 0.65 to 1.1 for eight in ten. About a quarter of those were measured as diffusivities, which we multiplied by our own heat capacities. For 19 oxide and nitride films the median was 0.8 too, but that range was 0.5 to 1.6, and it predicted the changes between one laboratory's films no better than assuming none. In–Zn and In–Ga–Zn oxides read 0.45 to 0.75, and no oxide of Hf or Zr could be checked. Other temperatures are nearly unchecked, and the cold values can be much lower still, as Si₃N₄'s was at 100 K.", "cautions": ["Some of these results are doubtful; see the notes after them."], "at_300_k_w_per_m_k": 0.837, "along_x_y_and_z_at_300_k_w_per_m_k": [0.843, 0.765, 0.902], "by_temperature_w_per_m_k": {"100 K": 0.447, "150 K": 0.605, "200 K": 0.714, "250 K": 0.787, "300 K": 0.837, "400 K": 0.896, "500 K": 0.928, "600 K": 0.946}, "notes_on_the_results": {"cautions": ["In this cell, some interpolated modes away from Γ are imaginary, and are left out."]}}, "dielectric_response": {"method": "Perturbation theory in r²SCAN+rVV10 by our DFT code, on a shifted 2×2×2 mesh, with the ions' part from the harmonic modes at Γ. One soft mode can dominate that part in a cell.", "known_error": "These weren't themselves checked against measurements. In 356 oxide cells both constants were a median 2% above those of a method in VASP, whose static constant erred by about 25% against measured oxides. That one was 1.6 to 1.8 times too high for five of nine films with much La or Zr, and only 0.4 to 0.6 of the four highest measured constants, those of Nb₂O₅, SrTa₂O₆, LaLuO₃ and a bismuth borate.", "electronic_dielectric_constant": 4.38, "static_dielectric_constant": 22.7, "mean_born_charges_e": {"La": 4.21, "O": -2.59, "Zr": 4.9}}, "notes_on_the_results": {"remarks": ["1 of the 6 melts showed Bragg peaks at first, and ended amorphous only when cooled again, faster."]}, "run_times": ["r²SCAN+rVV10 relaxation, perturbation theory with a field and Allen–Feldman sums in our DFT code (97 atoms): 621 s on 16 vCPUs (AMD EPYC)."]}